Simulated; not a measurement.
{"formula": "C6H10Cl6O2", "space_group": "P2_1/c", "property": "Bader charges", "method": {"name": "r²SCAN+rVV10, with Bader's analysis of the density", "program": "our DFT code", "known_error": "In our tests on over 100 crystals, our DFT code's and VASP's mean charges of an element differed by 0.01 e in the median, and by about 0.3 e at most, in perchlorates, where our DFT code's match a calculation with all the electrons."}, "notes": ["Sites are numbered by element in the order of the structure's list, and are given only where an element's atoms differ by 0.05 e or more.", "A Bader charge is not an oxidation state: in a salt it's usually smaller, and in an alloy it also counts how the atoms share the space.", "Our own script averages the atoms' charges, and gives any maximum of the density on a bond between two like atoms of a non-metal or metalloid to those atoms.", "The remaining notes are on the crystal's structure and ground state.", "In a crystal of molecules, the gap in r²SCAN+rVV10 was typically 35 to 45% narrower than by G₀W₀ in our tests."], "values": {"mean_charges_e": {"C": 0.43, "H": 0.08, "O": -1.11, "Cl": -0.19}, "charges_of_unlike_sites_e": {"C1": 0.47, "C2": 0.46, "C3": 0.35, "H1": 0.04, "H2": 0.05, "H3": 0.03, "H4": 0.07, "H5": 0.22}, "mean_basin_volumes_Å3": {"C": 7.5, "H": 5.9, "O": 13.2, "Cl": 29.1}}, "structure": {"cell": {"a": 5.827, "b": 9.2, "c": 11.951, "beta": 107.53}, "sites": [["C", "4e", 0.0009, 0.1492, 0.0191], ["C", "4e", 0.1744, 0.5477, 0.4498], ["C", "4e", 0.4506, 0.0341, 0.2993], ["H", "4e", 0.078, 0.691, 0.5701], ["H", "4e", 0.0474, 0.2406, 0.0799], ["H", "4e", 0.1015, 0.5102, 0.3587], ["H", "4e", 0.347, 0.6013, 0.4609], ["H", "4e", 0.4059, 0.0509, 0.2049], ["O", "4e", 0.2215, 0.0757, 0.0263], ["Cl", "4e", 0.2334, 0.5211, 0.1409], ["Cl", "4e", 0.3111, 0.6307, 0.8216], ["Cl", "4e", 0.3381, 0.1831, 0.3608]], "relaxed_in": "r²SCAN+rVV10", "starting_structure": "a measured one from the Crystallography Open Database"}, "ground_state": {"method": "r²SCAN+rVV10", "program": "our DFT code", "energy_above_hull_meV_per_atom": 272, "magnetic_order": "none"}, "notes_on_the_results": {"notes": ["The remaining notes are on the crystal's structure and ground state.", "Its volume ends 8% smaller than in the measured structure from which it began. The calculation leaves out thermal and zero-point expansion."]}, "run_times": {"this_property": ["Our DFT code, r²SCAN+rVV10 single point with Bader charges (48 atoms, 72 k-points): 23 s on 16 vCPUs (AMD EPYC)."]}}